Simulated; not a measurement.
{"formula": "Fe3S4", "space_group": "P-1", "property": "magnetic ground state among collinear orders", "method": {"name": "r²SCAN", "program": "dft", "known_error": "On metals of V to Ni other than oxides and halides in our tests, it told rightly whether a magnet has a net moment or is an antiferromagnet in 82 of 96, made strong magnets' net moments 14% too large on average, and gave moments to 13 of 22 that have no magnetic order. Its competing phases and elements may have used any of our builds. Put on one zero, their energies agreed within 0.13 meV per atom in nine of ten, but about one magnetic run in fifty ended in another state."}, "notes": ["The moments are spins alone, and a site's is that within a sphere whose radius is about 0.4 of its atom's shortest bond.", "A label such as Fe3 counts that element's sites, in the structure's order.", "Moments that are too large can reverse the polarisation's sign, as they do in iron.", "In our tests r²SCAN made most magnetic metals' net moments too large, a few by over half. A weak moment can be several times too large, and even a large one may not be real.", "Without a U, r²SCAN can turn an insulating sulfide or selenide with moments into a metal, as r²SCAN did GaV₄S₈ in our tests, though most such metals had no gap in HSE06 either."], "caution": "Some of these results are doubtful; see the notes after them.", "structure": {"cell": {"a": 6.275, "b": 6.287, "c": 6.451, "alpha": 94.99, "beta": 90.99, "gamma": 93.75}, "sites": [["Fe", "2i", 0.0453, 0.2178, 0.4005], ["Fe", "2i", 0.1102, 0.4441, 0.8154], ["Fe", "2i", 0.2858, 0.5945, 0.4474], ["S", "2i", 0.1189, 0.855, 0.2847], ["S", "2i", 0.2197, 0.3808, 0.1337], ["S", "2i", 0.2691, 0.7679, 0.7763], ["S", "2i", 0.3565, 0.2796, 0.6122]], "relaxed_in": "r²SCAN", "starting_structure": "a calculated one from the Open Quantum Materials Database"}, "values": {"magnetic_order": "ferrimagnetic", "kind_of_order_is_decided_in_this_method": true, "net_moment_μB_per_formula_unit": 3.74, "magnetisation_T": 0.34, "site_moments_μB": {"Fe3": 3.02, "Fe1": 2.94, "Fe2": -2.63, "S3": 0.05, "S4": 0.08, "S1": 0.09}, "spin_polarisation_at_fermi_level_percent": -21, "list_of_orders": [{"order": "the ground state's order (spins opposed in 2/3 of the Fe–Fe pairs at 2.77 Å, 2/3 at 2.86 Å, none at 3.02 Å, 2/3 at 4.23 Å and 2/3 at 4.30 Å)", "energy_meV_per_magnetic_atom": -107}, {"order": "spins opposed in 2/3 of the Fe–Fe pairs at 2.77 Å, 1/3 at 2.86 Å, all at 3.02 Å, 1/3 at 4.23 Å and 2/3 at 4.30 Å", "energy_meV_per_magnetic_atom": -52}, {"order": "spins opposed in none of the Fe–Fe pairs at 2.77 Å, none at 2.86 Å, all at 3.02 Å, all at 4.23 Å and all at 4.30 Å", "energy_meV_per_magnetic_atom": -43}, {"order": "spins opposed in none of the Fe–Fe pairs at 2.77 Å, all at 2.86 Å, none at 3.02 Å, none at 4.23 Å and all at 4.30 Å", "energy_meV_per_magnetic_atom": -29}, {"order": "parallel spins", "energy_meV_per_magnetic_atom": 0}]}, "measured": ["Measured on Fe3S4 (Fd-3m): net moment 0.534 μB/atom (at 5 K, from the saturation magnetisation, on a powder of microcrystals).", "Measured on Fe3S4 (Fd-3m): saturation moment per atom 0.5343 μB (powder, 5 K, magnetometry).", "Measured on Fe3S4 (Fd-3m): saturation moment per atom 0.4843 μB (powder, 10 K, magnetometry)."], "ground_state": {"method": "r²SCAN", "program": "dft", "energy_above_hull_meV_per_atom": 126}, "notes_on_the_results": {"notes": ["By their coarse meshes of k-points, the list's energies can be several meV off.", "The polarisation is averaged over about 0.1 eV, and is negative since it favours the minority spin.", "The crystal's relaxation began in space group R-3 with 14 atoms in the primitive cell, and didn't keep that symmetry.", "Another structure of this formula, one from the Materials Project in space group Fd-3m, lies 114 meV per atom below the crystal.", "Spins are parallel out to 2.71 Å, and opposed in all of the Fe2–Fe3 pairs at 2.84 Å and in all of the Fe1–Fe2 pairs at 2.86 Å.", "This is the lowest state found from 27 collinear starts. The list's distances and energies, per Fe, are from rougher runs with fewer k-points, on one structure from earlier in the search, far from the final one. With the two compared states relaxed and with the full k-points, this state lies 82 meV per Fe below parallel spins. The list leaves out further states, from −0.8 up."]}}